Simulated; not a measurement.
{"formula": "TbCo3B2", "space_group": "P6/mmm", "property": "surface energy and work function", "of": {"face": "(1 1 -2 0)", "termination": "half a plane of Co, with TbCoB2 at 1.26 Å beneath it as cut"}, "method": {"name": "r²SCAN on a slab", "program": "our DFT code", "known_error": "In our r²SCAN tests on four faces of Fe and Ni, work functions were 0.25 to 1.0 eV too low, and Fe's mean surface energy matched measurement; other magnets' are untested."}, "notes": ["The slab was started in the crystal's magnetic order, and no other was tried at the face.", "The surface stress is rough: in our test on one face of a metal, it went from 0.8 to 1.9 N/m with the mesh and the thickness.", "The moments are sizes, for each element's outermost atoms, however deep those lie. Each is within a sphere whose radius is about 0.4 of its atom's shortest bond, so a change in that bond at the face changes the value by that alone.", "The cut leaves half of one plane on each side, and a face that ends in a whole plane can have very different values.", "The slab is bare and stoichiometric. A learned potential (PET-OMat) chose its cut and starting positions, from which r²SCAN relaxed it. A reconstruction may have been missed, and no other thickness was tried.", "The remaining notes are on the crystal's structure and ground state.", "Tb is calculated as trivalent, with its 4f electrons held in the core, so their moment and levels are left out. Its PAW file is pslibrary's, regenerated with an added f projector that was set by agreement with VASP.", "r²SCAN puts the magnetic metals Cr, Fe and Co too low in energy beside many of their compounds, so one that has been made can seem unstable, most of all where that element is among its competing phases.", "r²SCAN can give a metal moments that are too large, or that the real one lacks, and can choose the wrong order."], "caution": "Some of these results are doubtful; see the notes after them.", "values": {"surface_energy_J_per_m2": 2.82, "work_function_eV": 4.09, "tensile_surface_stress_averaged_over_directions_N_per_m": 0.0, "outer_atoms_move_out_from_slab_middle_A": {"Co": -0.05}, "moment_within_spheres_of_topmost_atoms_μB": {"Co": 1.38}, "their_moment_within_spheres_in_the_crystal_μB": {"Co": 0.62}}, "structure": {"cell": {"a": 5.037, "c": 2.938}, "sites": [["Tb", "1a", 0, 0, 0], ["Co", "3g", 0.5, 0, 0.5], ["B", "2c", "1/3", "2/3", 0]], "relaxed_in": "r²SCAN", "starting_structure": "a measured one from the Crystallography Open Database", "slab": {"atoms": 36, "thickness_A": 15.1, "surface_cell": {"a": 2.94, "b": 8.73, "gamma": 90.0}}}, "ground_state": {"method": "r²SCAN", "program": "our DFT code", "energy_above_hull_meV_per_atom": 27, "magnetic_order_without_4f_moments": "antiferromagnetic"}, "notes_on_the_results": {"notes": ["Those differ slightly, which adds to the error of any difference between the runs, and can by itself fail a check.", "The cut breaks 31.2 Tb–Co (2.91 to 2.92 Å), 15.6 Co–B (2.07 Å), 15.6 Co–Co (2.52 Å) and 15.6 Tb–B (2.90 to 2.91 Å) bonds per nm², for the two new faces together.", "Another cut of this face gives 2.84 J/m², as the mean of its two sides."]}, "run_times": {"this_property": ["The learned potential PET-OMat, first guess at the structure, which DFT may not use (12 atoms): 9 s on 4 vCPUs (AMD EPYC).", "The learned potential PET-OMat, screening and relaxations of candidate slabs, 5 runs: from 32 s (at most 123 atoms, 1 face) to 3.2 min (at most 96 atoms, 10 faces) on 16 vCPUs, summing to 6.8 min.", "Our DFT code, r²SCAN relaxation in a fixed cell, 4 runs (spin-polarised, cell with vacuum): from 2.6 min (48 atoms, 40 k-points, 5 steps) to 7.8 min (48 atoms, 40 k-points, 6 steps) on 16 vCPUs (AMD EPYC), summing to 17 min.", "Our DFT code, r²SCAN single point, 9 runs (spin-polarised): from 25 s (12 atoms, 1,771 k-points) to 8.6 min (48 atoms, 77 k-points, cell with vacuum) on 16 vCPUs (AMD EPYC), summing to 34 min.", "Our DFT code, r²SCAN relaxation in a fixed cell (72 atoms, 35 k-points, spin-polarised, cell with vacuum, 9 steps): 3.4 h on 16 vCPUs (AMD EPYC).", "Together these used 69 vCPU-hours.", "These runs were for 5 cuts of its faces together."]}}